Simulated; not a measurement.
{"formula": "Co3Si", "space_group": "Pnma", "property": "Bader charges", "method": {"name": "r²SCAN, with Bader's analysis of the density", "program": "our DFT code", "known_error": "In our tests on over 100 crystals, our DFT code's and VASP's mean charges of an element differed by 0.01 e in the median, and by about 0.3 e at most, in perchlorates, where our DFT code's match a calculation with all the electrons."}, "notes": ["Sites are numbered by element in the order of the structure's list, and are given only where an element's atoms differ by 0.05 e or more.", "A Bader charge is not an oxidation state: in a salt it's usually smaller, and in an alloy it also counts how the atoms share the space.", "Our own script averages the atoms' charges, and gives any maximum of the density on a bond between two like atoms of a non-metal or metalloid to those atoms.", "Electrons between the atoms, as in an electride, count as an atom's unless the density has a maximum there.", "The remaining notes are on the crystal's structure and ground state.", "r²SCAN puts the magnetic metals Cr, Fe and Co too low in energy beside many of their compounds, so one that has been made can seem unstable, most of all where that element is among its competing phases.", "r²SCAN can give a metal moments that are too large, or that the real one lacks, and can choose the wrong order."], "caution": "The crystal's structure or ground state is in some doubt; see the notes after the results.", "structure": {"cell": {"a": 4.702, "b": 7.616, "c": 4.732}, "sites": [["Co", "4c", 0.0137, 0.25, 0.0507], ["Co", "8d", 0.2091, 0.5092, 0.2925], ["Si", "4c", 0.0324, 0.25, 0.5432]], "relaxed_in": "r²SCAN", "starting_structure": "a calculated one from the Alexandria database"}, "values": {"mean_charges_e": {"Co": -0.14, "Si": 0.41}, "charges_of_unlike_sites_e": {"Co1": -0.28, "Co2": -0.07}, "mean_basin_volumes_Å3": {"Co": 10.6, "Si": 10.4}}, "ground_state": {"method": "r²SCAN", "program": "our DFT code", "energy_above_hull_meV_per_atom": 96, "magnetic_order": "ferrimagnetic"}, "notes_on_the_results": {"notes": ["The remaining notes are on the crystal's structure and ground state.", "The crystal lies 96 meV per atom above another structure of this formula, one built by analogy with a form of Fe₃Si, in space group Fm-3m.", "In its magnetic order, a distortion shifts atoms by up to 0.02 Å, which is averaged out in the structure that is given."]}, "run_times": {"this_property": ["Our DFT code, r²SCAN single point with Bader charges (16 atoms, 512 k-points, spin-polarised): 3.2 min on 16 vCPUs (Intel Xeon)."]}}